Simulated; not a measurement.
{"material": "Fm-3m YSb(100) on Pm-3m NiAl(110)", "family": "joints between two conductors", "design": {"substrate": "NiAl", "film": "YSb", "fit": 1}, "method": "One abrupt interface between two stoichiometric slabs in vacuum, at 0 K, with the film strained to the substrate. Indices are on the axes of each space group's standard setting. Each crystal was relaxed beforehand in r²SCAN+rVV10 in VASP. The learned potential PET-MAD ranked its faces and endings, and with D3 chose the arrangement, and but for magnetic metals and some other magnets set the film's thinning and inner displacements and each slab's far face, which DFT holds as they are. r²SCAN+rVV10 in our DFT code (PAW, 480 eV, dipole correction) relaxed up to 6 Å on each side of the interface, and the same atoms of each slab alone, for up to three pairs of endings. The values are those of the pair with the highest work of separation less the cost of its two cuts, which is the potential's less what the bare slabs gain in DFT.", "check_against_measurements": {"summary": "The works were compared with published values for 30 pairs. The 6 pairs of solid elements, whose values rest on estimated surface energies, were 0.27 J/m² off (root mean square), but the 24 of a metal on a carbide, nitride or boride, mostly measured as liquid drops and then raised by 28% (the median by which the solid metals' calculated surface energies exceed their liquids' measured surface tensions), were 1.3 J/m² too high on average, and their differences hardly beat predicting none (1.15 against 1.26 J/m²). The work functions of 41 faces, nearly all of elements, were 0.31 eV off, and 0.11 eV too low on average. Works between other compounds, and the distance, are unchecked. About a fifth of the library was added after this comparison: most of its magnets, ordered alloys and semimetals, every crystal of over 24 atoms, and those with Pr, Nd or a noble gas.", "properties": {"work of separation": {"bar": "missed, with an error in a change of 1.18 J/m², against a bar of 0.45 and 1.44 for predicting no change", "least_change_taken_as_resolved": "1.45 J/m²"}, "contact potential": {"bar": "missed, with an error in a change of 0.41 eV, against a bar of 0.30 and 0.82 for predicting no change", "least_change_taken_as_resolved": "0.45 eV"}}}, "warnings": ["Nothing tests how far the two crystals would react in time, or whether this interface could be grown. Other faces, endings or oxygen contents can give very different values."], "caution": "Some of these results are doubtful; see the notes after them.", "substrate": {"formula": "NiAl", "space_group": "Pm-3m", "lattice_lengths_A": [2.857, 2.857, 2.857], "face": "(110)", "cells_in_the_ending": 1, "outer_planes_before_relaxing": "NiAl, NiAl at 2.0 Å", "on_the_relaxed_bare_face": "each element's outermost atom lies at a depth of 0.0 Å for Al and 0.2 Å for Ni", "bare_work_function_eV": 4.91}, "film": {"formula": "YSb", "space_group": "Fm-3m", "lattice_lengths_A": [6.192, 6.192, 6.192], "face": "(100)", "cells_in_the_ending": 1, "outer_planes_before_relaxing": "YSb, YSb at 3.1 Å", "on_the_relaxed_bare_face": "each element's outermost atom lies at a depth of 0.0 Å for Sb and 0.2 Å for Y", "note": "The lattice lengths are the unstrained crystal's, and the bare levels the strained film's.", "bare_work_function_eV": 4.07}, "fit": "6 cells of YSb(100) on 10 of NiAl(110), with [01-3] along [1-11], in 115.5 Å² and 168 atoms; the film is strained by +3.2% and −2.7% in the plane and +0.2% along its normal", "values": {"work_of_separation_J_per_m2": 1.59, "shortest_distance_across_A": 2.63, "contact_potential_eV": -0.84}, "standard_errors": {}, "definitions": {"work_of_separation_J_per_m2": "The energy to part the interface into two relaxed slabs, with the film still strained.", "shortest_distance_across_A": "The shortest distance between an atom of the substrate and one of the film.", "contact_potential_eV": "The film's work function less the substrate's, on the bare faces that join."}, "search": ["the learned potential PET-MAD, with D3's dispersion, relaxed 32 placings, and has a work of separation of 1.64 J/m² for this one", "NiAl ends, before relaxing and in one cell of its face, in NiAl, NiAl at 2.0 Å", "YSb ends, before relaxing and in one cell of its face, in YSb, YSb at 3.1 Å"], "other_endings": [], "bonding": "shortest distance across 2.63 Å (Sb–Ni, the film's atom first); contacts within 1.17 times their covalent radii and 0.7 Å of both atoms' shortest: Sb–Ni 6.9 per nm² at 2.63–2.91 Å, Y–Ni 6.9 per nm² at 2.70–3.37 Å, Sb–Al 5.2 per nm² at 2.75–2.89 Å, Y–Al 9.5 per nm² at 2.86–3.39 Å", "structure": {"cell_A": [[5.714, 8.082, 0.0], [-11.429, 4.041, 0.0], [0.0, 0.0, 35.84]], "symbols": "Ni Al Ni Al Ni Al Ni Al Ni Al Ni Al Ni Al Ni Al Ni Al Ni Al Ni Al Ni Al Ni Al Ni Al Ni Al Ni Al Ni Al Ni Al Ni Al Ni Al Ni Al Ni Al Ni Al Ni Al Ni Al Ni Al Ni Al Ni Al Ni Al Ni Al Ni Al Ni Al Ni Al Ni Al Ni Al Ni Al Ni Al Ni Al Ni Al Ni Al Ni Al Ni Al Ni Al Ni Al Ni Al Ni Al Ni Al Ni Al Ni Al Ni Al Ni Al Ni Al Ni Al Ni Al Ni Al Ni Al Ni Al Ni Al Ni Al Ni Al Y Sb Y Sb Y Sb Y Sb Y Sb Y Sb Y Sb Y Sb Y Sb Y Sb Y Sb Y Sb Y Sb Y Sb Y Sb Y Sb Y Sb Y Sb Y Sb Y Sb Y Sb Y Sb Y Sb Y Sb", "substrate_atoms": 120, "positions_from_the_learned_potential_A": [[-8.57, 6.06, 7.05], [-7.14, 4.04, 6.91], [-8.57, 4.04, 9.02], [-7.14, 6.06, 8.97], [-8.57, 6.06, 10.99], [-7.14, 4.04, 11.0], [-8.56, 4.04, 13.01], [-7.14, 6.06, 13.0], [-8.54, 6.05, 15.02], [-7.1, 4.04, 15.01], [-8.62, 4.05, 16.84], [-7.15, 6.02, 17.05], [-5.71, 6.06, 7.05], [-4.29, 4.04, 6.91], [-5.72, 4.04, 9.02], [-4.29, 6.06, 8.97], [-5.71, 6.06, 10.99], [-4.29, 4.04, 11.0], [-5.7, 4.04, 13.01], [-4.28, 6.07, 13.01], [-5.71, 6.06, 14.98], [-4.28, 4.04, 15.07], [-5.73, 4.06, 17.15], [-4.28, 6.06, 16.95], [-5.71, 10.1, 7.05], [-4.29, 8.09, 6.91], [-5.72, 8.08, 9.02], [-4.29, 10.1, 8.97], [-5.71, 10.1, 10.99], [-4.29, 8.08, 11.0], [-5.71, 8.08, 13.02], [-4.28, 10.11, 12.99], [-5.69, 10.11, 14.96], [-4.29, 8.1, 15.06], [-5.69, 8.09, 17.15], [-4.29, 10.17, 16.99], [-2.86, 6.06, 7.05], [-1.43, 4.04, 6.91], [-2.86, 4.04, 9.02], [-1.43, 6.06, 8.97], [-2.86, 6.06, 10.99], [-1.43, 4.04, 11.0], [-2.87, 4.04, 13.01], [-1.44, 6.06, 13.01], [-2.86, 6.07, 15.04], [-1.48, 4.05, 15.02], [-2.84, 4.03, 17.15], [-1.39, 6.04, 17.05], [-2.86, 10.1, 7.05], [-1.43, 8.09, 6.91], [-2.86, 8.08, 9.02], [-1.43, 10.1, 8.97], [-2.86, 10.1, 10.99], [-1.43, 8.08, 11.0], [-2.85, 8.09, 13.03], [-1.42, 10.1, 13.01], [-2.86, 10.11, 15.0], [-1.43, 8.08, 15.06], [-2.82, 8.1, 17.06], [-1.47, 10.13, 17.06], [0.0, 2.02, 7.05], [-10.0, 4.04, 6.91], [5.71, 8.08, 9.02], [1.43, 2.02, 8.97], [0.0, 2.02, 10.99], [-10.0, 4.04, 11.0], [-0.02, 0.01, 13.01], [1.43, 2.02, 13.01], [-0.03, 2.03, 15.02], [-10.05, 4.07, 14.99], [5.7, 8.08, 17.11], [-10.0, 6.06, 17.05], [0.0, 6.06, 7.05], [1.43, 4.04, 6.91], [-0.0, 4.04, 9.02], [1.43, 6.06, 8.97], [0.0, 6.06, 10.99], [1.43, 4.04, 11.0], [-0.01, 4.04, 13.01], [1.42, 6.06, 12.99], [0.0, 6.05, 14.99], [1.48, 4.02, 14.98], [0.05, 4.03, 16.84], [1.43, 6.0, 16.99], [-5.71, 2.02, 7.05], [1.43, 8.09, 6.91], [-0.0, 8.08, 9.02], [-4.29, 2.02, 8.97], [0.0, 10.1, 10.99], [1.43, 8.08, 11.0], [-0.0, 8.07, 13.03], [-4.3, 2.02, 13.01], [0.0, 10.1, 15.05], [1.44, 8.07, 15.06], [-0.04, 8.06, 17.06], [-4.29, 2.03, 16.95], [2.86, 6.06, 7.05], [-7.14, 8.09, 6.91], [2.86, 4.04, 9.02], [4.28, 6.06, 8.97], [2.86, 6.06, 10.99], [-7.14, 8.08, 11.0], [-8.56, 8.07, 13.01], [4.29, 6.06, 13.0], [2.84, 6.05, 14.96], [-7.12, 8.06, 15.06], [-8.56, 8.09, 17.1], [4.29, 6.06, 16.82], [-2.86, 2.02, 7.05], [4.29, 8.09, 6.91], [2.86, 8.08, 9.02], [-1.43, 2.02, 8.97], [-2.86, 2.02, 10.99], [4.29, 8.08, 11.0], [2.85, 8.08, 13.01], [-1.43, 2.02, 13.0], [-2.86, 2.02, 14.98], [4.26, 8.1, 15.06], [2.84, 8.08, 17.14], [-1.42, 2.06, 17.05], [-8.09, 7.07, 28.68], [-9.04, 4.04, 28.93], [-9.03, 4.04, 25.77], [-8.08, 7.07, 25.69], [-8.11, 7.08, 22.61], [-9.03, 4.03, 22.64], [-8.98, 3.99, 19.52], [-8.14, 7.12, 19.52], [-2.37, 5.05, 28.68], [-3.32, 2.02, 28.93], [-3.32, 2.02, 25.77], [-2.37, 5.05, 25.69], [-2.37, 5.07, 22.64], [-3.3, 2.03, 22.74], [-3.21, 2.1, 19.77], [-2.44, 5.09, 19.57], [1.44, 7.07, 28.68], [0.49, 4.04, 28.93], [0.49, 4.04, 25.77], [1.44, 7.07, 25.69], [1.45, 7.09, 22.59], [0.48, 4.07, 22.64], [0.44, 4.1, 19.52], [1.48, 7.27, 19.42], [-0.47, 1.01, 28.68], [-7.13, 10.1, 28.93], [-7.13, 10.1, 25.77], [-0.46, 1.01, 25.69], [-0.43, 1.01, 22.62], [-7.13, 10.11, 22.69], [-7.12, 10.11, 19.68], [-0.4, 0.98, 19.52], [-4.28, 9.09, 28.68], [-5.23, 6.06, 28.93], [-5.23, 6.06, 25.77], [-4.27, 9.09, 25.69], [-4.28, 9.09, 22.59], [-5.25, 6.07, 22.74], [-5.33, 5.98, 19.76], [-4.31, 8.9, 19.42], [-6.18, 3.03, 28.68], [-1.42, 8.08, 28.93], [-1.42, 8.08, 25.77], [-6.18, 3.03, 25.69], [-6.18, 3.03, 22.64], [-1.41, 8.09, 22.7], [-1.41, 8.08, 19.68], [-6.1, 2.99, 19.56]], "relaxed_positions_A": [[-8.57, 6.06, 7.05], [-7.14, 4.04, 6.91], [-8.57, 4.04, 9.02], [-7.14, 6.06, 8.97], [-8.57, 6.06, 10.99], [-7.14, 4.04, 11.0], [-8.56, 4.04, 13.04], [-7.14, 6.06, 13.01], [-8.54, 6.05, 15.05], [-7.08, 4.03, 15.03], [-8.61, 4.05, 16.85], [-7.13, 6.03, 17.06], [-5.71, 6.06, 7.05], [-4.29, 4.04, 6.91], [-5.72, 4.04, 9.02], [-4.29, 6.06, 8.97], [-5.71, 6.06, 10.99], [-4.29, 4.04, 11.0], [-5.7, 4.04, 13.01], [-4.27, 6.07, 13.02], [-5.71, 6.07, 15.0], [-4.29, 4.04, 15.07], [-5.73, 4.04, 17.18], [-4.28, 6.06, 16.95], [-5.71, 10.1, 7.05], [-4.29, 8.09, 6.91], [-5.72, 8.08, 9.02], [-4.29, 10.1, 8.97], [-5.71, 10.1, 10.99], [-4.29, 8.08, 11.0], [-5.71, 8.08, 13.01], [-4.28, 10.11, 12.99], [-5.69, 10.1, 14.97], [-4.29, 8.1, 15.06], [-5.67, 8.09, 17.17], [-4.3, 10.19, 17.0], [-2.86, 6.06, 7.05], [-1.43, 4.04, 6.91], [-2.86, 4.04, 9.02], [-1.43, 6.06, 8.97], [-2.86, 6.06, 10.99], [-1.43, 4.04, 11.0], [-2.87, 4.05, 13.01], [-1.44, 6.07, 13.01], [-2.85, 6.07, 15.06], [-1.49, 4.05, 15.03], [-2.84, 4.04, 17.18], [-1.4, 6.05, 17.06], [-2.86, 10.1, 7.05], [-1.43, 8.09, 6.91], [-2.86, 8.08, 9.02], [-1.43, 10.1, 8.97], [-2.86, 10.1, 10.99], [-1.43, 8.08, 11.0], [-2.86, 8.1, 13.04], [-1.42, 10.1, 13.02], [-2.86, 10.12, 15.02], [-1.43, 8.08, 15.06], [-2.83, 8.12, 17.07], [-1.46, 10.11, 17.06], [0.0, 2.02, 7.05], [-10.0, 4.04, 6.91], [5.71, 8.08, 9.02], [1.43, 2.02, 8.97], [0.0, 2.02, 10.99], [-10.0, 4.04, 11.0], [-0.02, 0.02, 13.01], [1.43, 2.02, 13.02], [-0.03, 2.03, 15.05], [-10.06, 4.07, 15.0], [5.68, 8.09, 17.14], [-10.0, 6.06, 17.05], [0.0, 6.06, 7.05], [1.43, 4.04, 6.91], [-0.0, 4.04, 9.02], [1.43, 6.06, 8.97], [0.0, 6.06, 10.99], [1.43, 4.04, 11.0], [-0.01, 4.04, 13.04], [1.42, 6.05, 12.99], [0.0, 6.05, 15.02], [1.49, 4.02, 15.0], [0.04, 4.03, 16.85], [1.44, 5.98, 17.0], [-5.71, 2.02, 7.05], [1.43, 8.09, 6.91], [-0.0, 8.08, 9.02], [-4.29, 2.02, 8.97], [0.0, 10.1, 10.99], [1.43, 8.08, 11.0], [0.01, 8.07, 13.04], [-4.3, 2.02, 13.02], [-0.0, 10.09, 15.06], [1.44, 8.07, 15.06], [-0.02, 8.05, 17.06], [-4.29, 2.03, 16.96], [2.86, 6.06, 7.05], [-7.14, 8.09, 6.91], [2.86, 4.04, 9.02], [4.28, 6.06, 8.97], [2.86, 6.06, 10.99], [-7.14, 8.08, 11.0], [-8.55, 8.06, 13.01], [4.29, 6.06, 13.01], [2.83, 6.06, 14.97], [-7.12, 8.07, 15.06], [-8.54, 8.07, 17.14], [4.29, 6.06, 16.83], [-2.86, 2.02, 7.05], [4.29, 8.09, 6.91], [2.86, 8.08, 9.02], [-1.43, 2.02, 8.97], [-2.86, 2.02, 10.99], [4.29, 8.08, 11.0], [2.85, 8.08, 13.01], [-1.43, 2.02, 13.01], [-2.86, 2.01, 15.0], [4.27, 8.1, 15.06], [2.81, 8.07, 17.17], [-1.44, 2.06, 17.06], [-8.09, 7.08, 28.72], [-9.03, 4.05, 28.97], [-9.03, 4.05, 25.81], [-8.08, 7.08, 25.73], [-8.1, 7.08, 22.66], [-9.04, 4.02, 22.66], [-8.97, 3.99, 19.52], [-8.15, 7.09, 19.54], [-2.37, 5.06, 28.72], [-3.32, 2.03, 28.97], [-3.32, 2.03, 25.81], [-2.37, 5.06, 25.73], [-2.37, 5.06, 22.67], [-3.31, 2.02, 22.76], [-3.22, 2.1, 19.79], [-2.45, 5.09, 19.58], [1.44, 7.08, 28.72], [0.49, 4.05, 28.97], [0.49, 4.05, 25.81], [1.44, 7.08, 25.73], [1.45, 7.08, 22.65], [0.49, 4.06, 22.66], [0.43, 4.1, 19.53], [1.48, 7.27, 19.43], [-0.47, 1.01, 28.72], [-7.13, 10.11, 28.97], [-7.13, 10.11, 25.81], [-0.46, 1.02, 25.73], [-0.44, 1.01, 22.66], [-7.13, 10.11, 22.7], [-7.13, 10.11, 19.68], [-0.4, 1.0, 19.54], [-4.28, 9.1, 28.72], [-5.23, 6.07, 28.97], [-5.22, 6.07, 25.81], [-4.27, 9.1, 25.73], [-4.28, 9.09, 22.65], [-5.24, 6.06, 22.76], [-5.33, 5.99, 19.78], [-4.32, 8.89, 19.43], [-6.18, 3.03, 28.72], [-1.42, 8.09, 28.97], [-1.41, 8.09, 25.81], [-6.18, 3.04, 25.73], [-6.18, 3.03, 22.67], [-1.42, 8.08, 22.72], [-1.42, 8.08, 19.69], [-6.1, 2.99, 19.57]], "largest_force_eV_per_A": 0.032}, "notes_on_the_results": {"warnings": ["YSb has few states at its Fermi level, which its faces, strain or doping can therefore move, and it's calculated without spin–orbit coupling."]}, "run_times": ["structure search with the learned potential PET-MAD and D3 (168 atoms): 144 s on 16 vCPUs (Intel Xeon).", "r²SCAN+rVV10 relaxation of a slab in our DFT code, 3 runs (48 to 168 atoms): 40 to 383 s each on 16 vCPUs (AMD EPYC, Intel Xeon).", "r²SCAN+rVV10 single point of a slab in our DFT code (168 atoms): 433 s on 60 vCPUs (AMD EPYC).", "r²SCAN+rVV10 single point of a slab in our DFT code, 2 runs (48 to 120 atoms): 71 to 234 s each on 16 vCPUs (AMD EPYC)."]}